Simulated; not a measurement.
{"formula": "C40H20F8N4O8", "space_group": "P-1", "property": "relaxed structure and formation energy", "method": {"name": "r²SCAN+rVV10", "program": "dft", "known_error": "On molecular and organic crystals with hydrogen in our tests, none with a Hubbard U, it put 14 formation energies 0.1 eV per atom below their measured enthalpies, and made volumes 5% too small, on average. Its competing phases and elements may have used any of our builds. Put on one zero, their energies agreed within 0.13 meV per atom in nine of ten, but about one magnetic run in fifty ended in another state."}, "notes": ["The hull is built from a list of measured and predicted phases of these elements, in the same method. Most of those were relaxed by a learned potential and then loosely by DFT, which in a few left the potential's cell as it was.", "The formation energy leaves out zero-point energy, which matters with so much hydrogen, and in our tests those of compounds rich in N–H bonds lay 0.06 to 0.19 eV per atom below their measured enthalpies.", "The cohesive energy is relative to free atoms, and not to free molecules.", "An organic compound can lie far above the hull and still keep, since its bonds change only over high barriers.", "The groups are judged by their atoms' distances, and leave out bonds to metals.", "A label such as C1 counts that element's sites, in the structure's order.", "The formation energy is relative to graphite, H₂ molecules, O₂ molecules, N₂ molecules and F₂ molecules.", "Our list of phases has no other structure of this formula, so none was compared.", "In a crystal of molecules, the gap in r²SCAN+rVV10 was typically 35 to 45% narrower than by G₀W₀ in our tests."], "structure": {"cell": {"a": 7.783, "b": 7.732, "c": 13.336, "alpha": 96.91, "beta": 97.26, "gamma": 90.23}, "sites": [["C", "2i", 0.0283, 0.1127, 0.1389], ["C", "2i", 0.0222, 0.732, 0.3074], ["C", "2i", 0.0262, 0.1112, 0.6388], ["C", "2i", 0.0551, 0.5663, 0.7654], ["C", "2i", 0.1118, 0.4102, 0.2054], ["C", "2i", 0.1048, 0.4031, 0.7163], ["C", "2i", 0.1497, 0.2466, 0.1556], ["C", "2i", 0.132, 0.8591, 0.8274], ["C", "2i", 0.1915, 0.7059, 0.2785], ["C", "2i", 0.1922, 0.0976, 0.614], ["C", "2i", 0.2348, 0.5509, 0.2293], ["C", "2i", 0.3098, 0.2378, 0.6454], ["C", "2i", 0.3333, 0.5592, 0.9973], ["C", "2i", 0.3362, 0.4379, 0.4624], ["C", "2i", 0.3599, 0.5856, 0.5326], ["C", "2i", 0.3635, 0.3882, 0.96], ["C", "2i", 0.4328, 0.8574, 0.0815], ["C", "2i", 0.4492, 0.1877, 0.3512], ["C", "2i", 0.4689, 0.6746, 0.0381], ["C", "2i", 0.4761, 0.3497, 0.4273], ["H", "2i", 0.0566, -0.0136, 0.1009], ["H", "2i", 0.0689, 0.9943, 0.3823], ["H", "2i", 0.2318, 0.9589, 0.8356], ["H", "2i", 0.2345, -0.0188, 0.5712], ["H", "2i", 0.2763, 0.2248, 0.1315], ["H", "2i", 0.2839, 0.8138, 0.2977], ["H", "2i", 0.2878, 0.6892, 0.7554], ["H", "2i", 0.3652, 0.5298, 0.2101], ["H", "2i", 0.4424, 0.2254, 0.6287], ["H", "2i", 0.5028, 1.0257, 0.2079], ["O", "2i", 0.331, 0.9485, 0.0359], ["O", "2i", 0.3632, 0.0666, 0.3724], ["O", "2i", 0.4791, 0.1017, 0.8289], ["O", "2i", 0.4807, 0.8083, 0.7306], ["N", "2i", 0.1689, 0.7031, 0.7823], ["N", "2i", 0.2689, 0.3871, 0.6949], ["F", "2i", 0.1694, 0.6089, 0.9976], ["F", "2i", 0.174, 0.381, 0.4291], ["F", "2i", 0.2189, 0.6665, 0.5617], ["F", "2i", 0.2267, 0.2838, 0.9249]], "relaxed_in": "r²SCAN+rVV10", "before_relaxation": {"source": "a measured one from the Crystallography Open Database", "space_group": "P-1", "cell": {"a": 7.903, "b": 7.944, "c": 13.749, "alpha": 99.65, "beta": 96.63, "gamma": 91.26}, "sites": [["C", "2i", 0.0186, 0.1095, 0.1392], ["C", "2i", 0.0195, 0.7239, 0.3067], ["C", "2i", 0.0284, 0.1192, 0.6412], ["C", "2i", 0.0591, 0.5718, 0.7655], ["C", "2i", 0.1048, 0.4027, 0.2058], ["C", "2i", 0.1065, 0.4098, 0.7165], ["C", "2i", 0.1397, 0.2403, 0.1566], ["C", "2i", 0.1396, 0.861, 0.8287], ["C", "2i", 0.1865, 0.6964, 0.2783], ["C", "2i", 0.1915, 0.1054, 0.6181], ["C", "2i", 0.2279, 0.5438, 0.2301], ["C", "2i", 0.3078, 0.2451, 0.6476], ["C", "2i", 0.3362, 0.5531, 0.9982], ["C", "2i", 0.3385, 0.4377, 0.4622], ["C", "2i", 0.3639, 0.5864, 0.5317], ["C", "2i", 0.3679, 0.3863, 0.9596], ["C", "2i", 0.4301, 0.8518, 0.0849], ["C", "2i", 0.4476, 0.1843, 0.353], ["C", "2i", 0.4679, 0.6715, 0.0397], ["C", "2i", 0.4748, 0.3494, 0.4283], ["H", "2i", 0.0422, 0.0021, 0.1063], ["H", "2i", 0.0498, 0.9731, 0.377], ["H", "2i", 0.2221, 0.9495, 0.8392], ["H", "2i", 0.2252, 0.0038, 0.5829], ["H", "2i", 0.2464, 0.2211, 0.1356], ["H", "2i", 0.2683, 0.7858, 0.2934], ["H", "2i", 0.273, 0.6923, 0.7638], ["H", "2i", 0.3374, 0.5296, 0.2124], ["H", "2i", 0.4189, 0.2315, 0.6325], ["H", "2i", 0.4897, 0.9932, 0.1957], ["O", "2i", 0.3336, 0.9363, 0.041], ["O", "2i", 0.368, 0.0665, 0.3745], ["O", "2i", 0.4878, 0.1046, 0.8274], ["O", "2i", 0.4878, 0.8137, 0.7274], ["N", "2i", 0.174, 0.7073, 0.7831], ["N", "2i", 0.2694, 0.3949, 0.6956], ["F", "2i", 0.1737, 0.5976, 0.9977], ["F", "2i", 0.1784, 0.3808, 0.4281], ["F", "2i", 0.2257, 0.6681, 0.5601], ["F", "2i", 0.2332, 0.2785, 0.9233]]}}, "values": {"formation_energy_eV_per_atom": -0.384, "energy_above_hull_meV_per_atom": 297, "cohesive_energy_eV_per_atom": 5.44, "band_gap_eV": 2.51, "gap_is_direct": false, "least_direct_gap_eV": 2.61, "density_g_per_cm3": 1.76, "volume_Å3_per_atom": 9.88, "magnetic_order": "none", "covalent_groups_of_non_metals_per_formula_unit": {"C12H9N2": 2, "C8H2F4O4": 1, "C8F4O4": 1}, "dimensions_of_bonding": 0, "is_polar": false, "nearest_neighbours_Å": {"H–N": 1.04, "H–O": 1.06, "C–H": 1.08, "C–O": 1.22, "C–N": 1.32, "C–F": 1.33, "C–C": 1.36}, "neighbours": {"C1, C3, C7, C9, C10 and C11": "1 H at 1.08 to 1.09 Å and 2 C at 1.36 to 1.43 Å (C–C–C 119 to 121°)", "C2, C5, C19 and C20": "3 C at 1.39 to 1.51 Å", "C4 and C6": "1 N at 1.35 to 1.36 Å and 2 C at 1.41 to 1.43 Å", "C8 and C12": "1 H at 1.08 to 1.09 Å, 1 N at 1.32 to 1.33 Å and 1 C at 1.39 to 1.40 Å (N–C–C 120 to 124°)", "C13, C14, C15 and C16": "1 F at 1.33 to 1.34 Å and 2 C at 1.38 to 1.39 Å", "C17 and C18": "2 O at 1.22 to 1.30 Å (126 to 127° apart) and 1 C at 1.50 to 1.51 Å", "H1, H2, H3, H4, H5, H6, H8 and H9": "1 C at 1.08 to 1.09 Å", "H7": "1 N at 1.04 Å, facing 1 O at 1.84 Å (N–H···O 144°)", "H10": "1 O at 1.06 Å, facing 1 O at 1.43 Å (O–H···O 166°)", "O1, O2 and O4": "1 C at 1.22 to 1.28 Å", "O3": "1 H at 1.06 Å and 1 C at 1.30 Å", "N1": "1 H at 1.04 Å and 2 C at 1.33 and 1.36 Å (C–N–C 123°)", "N2": "2 C at 1.32 and 1.35 Å (117° apart)", "F1, F2, F3 and F4": "1 C at 1.33 to 1.34 Å"}, "lowest_mixture_of_other_formulas": [{"formula": "C", "share_of_atoms": 0.45}, {"formula": "NH4HF2", "space_group": "Pmna", "share_of_atoms": 0.4, "formation_energy_eV_per_atom": -1.183, "structure_is_from": "the Materials Project"}, {"formula": "CO2", "space_group": "Pa-3", "share_of_atoms": 0.15, "formation_energy_eV_per_atom": -1.384, "structure_is_from": "the Materials Project"}], "energy_above_that_mixture_meV_per_atom": 297}, "measured": ["Measured at an unlisted temperature: a = 7.903 Å, b = 7.944 Å, c = 13.749 Å, α = 99.65°, β = 96.63° and γ = 91.26° (Wang et al., CrystEngComm, 2013; COD 7209654). The relaxed volume is 6.4% smaller. In the measured cell, the relaxed fractional coordinates put every atom but H within 0.13 Å of its measured place, and every H within 0.30 Å. A measured place of H is often rough, above all where it was found with X-rays, which hardly see H and put it too near the atom that it is bonded to."], "notes_on_the_results": {"notes": ["DFT reaches this structure both by itself and after a learned potential has taken the relaxation's first steps. No distortion of lower symmetry was looked for, except any that an order of spins or orbitals brings, so the crystal may be unstable against one.", "Its volume ends 6% smaller than in the measured structure from which it began. The calculation leaves out thermal and zero-point expansion.", "The strongest bonds, judged by their lengths, form separate C₁₂H₉N₂, C₈H₂O₄F₄ and C₈O₄F₄ groups, and the shortest contact between those is H–O at 1.43 Å. Between atoms other than H it is O–O at 2.48 Å.", "No moments survive from a start with parallel spins.", "The band gap is indirect, from the zone-boundary point k = (0.5, 0.5, −0.5) to the zone-boundary point k = (0, 0, 0.5). The least direct gap lies at the zone-boundary point k = (0.5, 0, −0.5). Here k is in the reciprocal axes of the conventional cell."]}, "run_times": {"relaxation_and_ground_state": ["The learned potential PET-MAD, first guess at the structure, which DFT may not use (80 atoms): 47 s on 4 vCPUs (Intel Xeon).", "r²SCAN+rVV10 single point, 2 runs (80 atoms, 12 k-points, spin-polarised): 24 to 27 s each on 16 vCPUs (Intel Xeon).", "r²SCAN+rVV10 relaxation, 4 runs (80 atoms): from 14 s (18 k-points, 2 steps) to 92 s (12 k-points, 14 steps) on 16 vCPUs (Intel Xeon), summing to 3.6 min.", "r²SCAN+rVV10 single point with band energies, 2 runs (80 atoms, 18 k-points): 37 s (bands at 69 k-points) and 66 s (bands at 95 k-points) on 16 vCPUs (Intel Xeon).", "Together these used 1.7 vCPU-hours."]}}